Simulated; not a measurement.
{"material": "amorphous Sn₆₄Ga₃₆ oxide", "family": "amorphous oxide semiconductors", "design": {"base": "Sn", "second": "Ga", "second_percent": 36, "third": null, "third_percent": 0, "fourth": null, "fourth_percent": 0}, "nominal_atomic_percent": {"Ga": 12.77, "O": 64.54, "Sn": 22.7}, "method": "One cell of this glass, which learned potentials quenched from the melt and DFT then relaxed. One cell's values scatter about the glass's. Springs kept the hot anions from pairing. So fast a quench leaves more disorder than a real glass has, and the composition may really crystallise or unmix. VASP then calculated the cells in r²SCAN+rVV10 at one k-point, without spin. A cell counts as relaxed if no force is over 0.15 eV/Å. A learned potential proposes how the ions follow a strain or a field, and directions in which it slides are pinned. That can leave one cell's modulus a fifth too high. The moduli are Voigt's averages, an upper bound. Neighbours are counted within 1.32 times the cation's usual distance to its three nearest anions, and their means are over the cations. The mean bond length averages each kind of bond's median. The formation energy is from the elements' crystals and molecules, whose runs had their own cutoff and k-meshes, with no correction. The electrons' responses are plain r²SCAN's. ε∞ is from our DFT code, by perturbation theory on a 3×3×3 mesh, with the cells as VASP had relaxed them. The ions' part of κ is VASP's, with Born charges from a finite field at one k-point. The spectrum is VASP's, of independent electrons on a 3×3×3 mesh, with the empty bands raised by HSE06's shift. Tauc's line is fitted where α is 30,000 to 200,000 per cm, and no gap is given where it ends well below the cells' lowest transitions. The index is at 633 nm, from our DFT code's ε∞, with that spectrum's dispersion.", "check_against_measurements": {"summary": "Against measurements on dense films and bulk glasses of oxides and oxynitrides, this method's mean error, and its root-mean-square error in a change, were: density 1% low and 5% (45 cases); Young's modulus 18% low and 21% (29 cases); index 1% high and 3% (34 cases); dielectric constant κ 3% low and 37% (76 cases); Tauc gap 13% low and 23% (31 cases, and 1 with no value). Over amorphous materials of all sorts, they were 1% high and 2% for 50 bond lengths, and 1% high and 13% for 53 coordination numbers. No formation energy or thermal conductivity was compared. Those cases had ε∞ from VASP's finite field at one k-point, so the index and κ with our DFT code's ε∞ haven't been compared with measurements.", "properties": {"density": {"bar": "met", "least_change_taken_as_resolved": "12%"}, "Young's modulus": {"bar": "missed, with an error in a change of 21% (23% among films), against a bar of 11% and 64% for predicting no change", "least_change_taken_as_resolved": "26%"}, "refractive index": {"bar": "missed, with an error in a change of 4.1% among films, against a bar of 3.5% and 19% for predicting no change", "least_change_taken_as_resolved": "7%"}, "dielectric constant κ": {"bar": "missed, with an error in a change of 37% (45% among films), against a bar of 15% and 90% for predicting no change", "least_change_taken_as_resolved": "57%"}, "mean bond length": {"bar": "missed, with an error in a change of 2.7% among films, against a bar of 2% and 22% for predicting no change", "least_change_taken_as_resolved": "4%"}, "mean coordination number": {"bar": "missed, with an error in a change of 13% (15% among films), against a bar of 10% and 69% for predicting no change", "least_change_taken_as_resolved": "17%"}}}, "atoms_in_the_cell": {"Ga": 12, "O": 62, "Sn": 22}, "density_g_per_cm3": 6.269, "youngs_modulus_gpa": 135.862, "mean_coordination": 5.471, "mean_bond_length_angstrom": 2.015, "formation_energy_ev_per_atom": -1.846, "static_dielectric_constant": 13.106, "refractive_index": 2.072, "bulk_modulus_gpa": 125.53, "shear_modulus_gpa": 51.478, "electronic_dielectric_constant": 4.117, "hse06_gap_between_levels_at_gamma_ev": 2.758, "failures": [], "structure_from_the_learned_potential": {"cubic_cell_side_angstrom": 10.573, "positions_angstrom": {"Ga": [[1.977, 2.237, 6.583], [4.778, 6.062, 8.795], [10.14, 7.705, 7.964], [3.351, 2.103, 9.331], [10.069, 3.603, 8.271], [6.374, 5.143, 4.583], [4.989, 3.581, 0.543], [7.01, 8.097, 4.617], [10.442, 6.022, 5.625], [8.297, 4.634, 0.071], [1.311, 0.376, 0.501], [9.474, 8.87, 3.404]], "O": [[8.024, 9.995, 7.791], [9.892, 2.458, 3.663], [9.086, 6.779, 6.758], [4.965, 9.403, 8.587], [6.026, 9.305, 5.915], [4.507, 9.84, 1.002], [3.242, 7.687, 2.308], [3.595, 2.241, 7.521], [8.921, 2.144, 8.964], [10.461, 7.362, 1.979], [5.007, 5.416, 0.159], [0.271, 10.049, 3.804], [6.665, 6.593, 5.645], [6.995, 3.379, 0.188], [0.434, 1.777, 1.256], [7.194, 3.985, 6.124], [8.133, 9.592, 4.582], [9.167, 1.288, 6.309], [3.461, 7.267, 9.697], [2.952, 3.322, 0.076], [1.645, 0.992, 5.295], [8.686, 4.883, 8.853], [5.786, 4.539, 8.117], [0.71, 7.713, 4.702], [0.573, 7.305, 9.478], [3.164, 5.043, 8.371], [8.773, 9.306, 1.684], [9.761, 4.423, 1.24], [6.406, 1.559, 7.488], [10.384, 10.373, 9.911], [5.07, 2.094, 9.962], [6.314, 8.14, 0.348], [1.936, 3.23, 2.912], [0.714, 2.048, 7.924], [7.037, 1.159, 1.854], [7.167, 1.774, 4.768], [6.171, 8.123, 2.905], [1.633, 9.108, 0.593], [0.684, 4.262, 9.595], [4.7, 4.673, 5.579], [9.902, 4.182, 6.428], [8.838, 8.063, 9.386], [8.608, 7.249, 3.86], [0.155, 5.384, 3.867], [4.161, 7.012, 6.989], [6.444, 6.975, 8.477], [4.569, 2.313, 4.814], [2.825, 5.813, 4.283], [7.707, 5.97, 1.246], [4.7, 3.05, 2.308], [2.493, 9.579, 7.279], [1.107, 6.347, 6.983], [3.209, 9.135, 4.801], [1.848, 5.555, 1.193], [7.122, 10.495, 10.195], [2.23, 3.798, 5.687], [5.294, 5.402, 3.112], [2.377, 0.469, 2.346], [2.601, 0.5, 9.741], [5.326, 10.403, 3.39], [10.481, 9.355, 7.081], [7.941, 4.424, 3.792]], "Sn": [[1.314, 9.495, 5.568], [5.781, 6.617, 1.595], [7.467, 5.636, 7.372], [3.552, 3.928, 3.894], [9.114, 5.691, 2.703], [1.929, 5.887, 9.723], [1.603, 6.755, 2.993], [5.831, 1.719, 3.289], [7.0, 1.782, 9.516], [2.88, 5.623, 6.367], [0.922, 1.418, 3.388], [4.238, 8.962, 6.663], [10.154, 8.546, 0.298], [9.868, 0.5, 8.095], [3.447, 9.231, 9.995], [5.32, 3.069, 6.707], [1.116, 3.648, 1.035], [6.949, 8.818, 9.084], [6.66, 9.791, 1.579], [3.616, 9.557, 2.835], [7.429, 0.231, 6.054], [8.807, 3.015, 5.15]]}}, "structure_relaxed_by_dft": {"cubic_cell_side_angstrom": 10.556, "positions_angstrom": {"Ga": [[1.967, 2.246, 6.566], [4.774, 6.039, 8.79], [10.144, 7.682, 7.937], [3.327, 2.098, 9.302], [10.05, 3.6, 8.264], [6.356, 5.132, 4.588], [4.969, 3.565, 0.529], [6.995, 8.087, 4.623], [10.411, 6.014, 5.598], [8.263, 4.64, 0.075], [1.318, 0.37, 0.513], [9.478, 8.833, 3.408]], "O": [[8.019, 9.967, 7.774], [9.887, 2.473, 3.657], [9.06, 6.768, 6.739], [4.961, 9.387, 8.568], [6.007, 9.306, 5.897], [4.513, 9.848, 0.999], [3.289, 7.66, 2.289], [3.593, 2.226, 7.491], [8.901, 2.138, 8.949], [10.44, 7.345, 1.973], [4.981, 5.405, 0.157], [0.277, 10.047, 3.777], [6.641, 6.585, 5.654], [6.964, 3.376, 0.191], [0.42, 1.773, 1.255], [7.189, 3.972, 6.127], [8.141, 9.575, 4.584], [9.17, 1.285, 6.296], [3.466, 7.254, 9.695], [2.935, 3.32, 0.072], [1.65, 0.994, 5.278], [8.672, 4.884, 8.841], [5.781, 4.511, 8.126], [0.703, 7.718, 4.666], [0.587, 7.298, 9.468], [3.148, 5.027, 8.348], [8.754, 9.272, 1.686], [9.734, 4.412, 1.238], [6.403, 1.544, 7.473], [10.367, 10.352, 9.9], [5.049, 2.063, 9.935], [6.288, 8.127, 0.347], [1.941, 3.226, 2.905], [0.723, 2.046, 7.929], [7.039, 1.163, 1.838], [7.165, 1.769, 4.756], [6.152, 8.113, 2.913], [1.633, 9.077, 0.623], [0.674, 4.269, 9.588], [4.685, 4.671, 5.588], [9.9, 4.175, 6.419], [8.824, 8.032, 9.372], [8.592, 7.215, 3.876], [0.16, 5.369, 3.848], [4.145, 7.01, 6.977], [6.43, 6.962, 8.464], [4.571, 2.32, 4.803], [2.826, 5.824, 4.272], [7.658, 5.961, 1.265], [4.677, 3.03, 2.289], [2.483, 9.567, 7.265], [1.097, 6.375, 6.961], [3.206, 9.11, 4.785], [1.851, 5.549, 1.201], [7.123, 10.472, 10.181], [2.21, 3.809, 5.667], [5.267, 5.374, 3.11], [2.386, 0.47, 2.342], [2.587, 0.487, 9.716], [5.331, 10.4, 3.393], [10.471, 9.345, 7.064], [7.923, 4.408, 3.787]], "Sn": [[1.313, 9.49, 5.549], [5.719, 6.622, 1.598], [7.453, 5.626, 7.367], [3.557, 3.934, 3.882], [9.088, 5.675, 2.698], [1.934, 5.879, 9.716], [1.613, 6.752, 2.97], [5.835, 1.732, 3.271], [6.984, 1.775, 9.511], [2.866, 5.622, 6.355], [0.924, 1.424, 3.376], [4.228, 8.954, 6.651], [10.137, 8.528, 0.294], [9.858, 0.497, 8.087], [3.454, 9.219, 9.982], [5.314, 3.059, 6.705], [1.106, 3.644, 1.035], [6.942, 8.798, 9.071], [6.668, 9.774, 1.58], [3.631, 9.543, 2.829], [7.427, 0.231, 6.044], [8.797, 3.008, 5.147]]}}, "run_times": ["melt and quench on the learned potential PET-MAD-S 1.6, 2 runs (96 to 104 atoms): 2,945 to 3,373 s each on 16 vCPUs (AMD EPYC).", "r²SCAN response to a field in our DFT code, 4 runs (96 to 104 atoms): 26 to 40 s each on one H100."]}